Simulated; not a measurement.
{"formula": "Ni3Zn", "space_group": "C2/m", "property": "Bader charges", "method": {"name": "r²SCAN, with Bader's analysis of the density", "program": "our DFT code", "known_error": "In our tests on over 100 crystals, our DFT code's and VASP's mean charges of an element differed by 0.01 e in the median, and by about 0.3 e at most, in perchlorates, where our DFT code's match a calculation with all the electrons."}, "notes": ["A Bader charge is not an oxidation state: in a salt it's usually smaller, and in an alloy it also counts how the atoms share the space.", "Our own script averages the atoms' charges, and gives any maximum of the density on a bond between two like atoms of a non-metal or metalloid to those atoms.", "Electrons between the atoms, as in an electride, count as an atom's unless the density has a maximum there.", "The remaining notes are on the crystal's structure and ground state.", "r²SCAN can give a metal moments that are too large, or that the real one lacks, and can choose the wrong order."], "values": {"mean_charges_e": {"Ni": -0.09, "Zn": 0.27}, "mean_basin_volumes_Å3": {"Ni": 11.1, "Zn": 10.7}}, "structure": {"cell": {"a": 8.268, "b": 2.521, "c": 4.298, "beta": 100.46}, "sites": [["Ni", "2a", 0, 0, 0], ["Ni", "4i", 0.2512, 0, 0.7573], ["Zn", "2d", 0, 0.5, 0.5]], "relaxed_in": "r²SCAN", "starting_structure": "a calculated one from the Alexandria database"}, "ground_state": {"method": "r²SCAN", "program": "our DFT code", "energy_above_hull_meV_per_atom": 37, "magnetic_order": "ferromagnetic"}, "notes_on_the_results": {"notes": ["The remaining notes are on the crystal's structure and ground state.", "Another structure of this formula, one from the Materials Project in space group I4/mmm, lies 17 meV per atom below the crystal."]}, "run_times": {"this_property": ["Our DFT code, r²SCAN single point with Bader charges (4 atoms, 5,120 k-points, spin-polarised): 92 s on 16 vCPUs (Intel Xeon)."]}}